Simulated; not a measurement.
{"formula": "BaSr3Ti4O12", "space_group": "I4mm", "property": "surface energy and band edges", "of": {"face": "(1 1 0)", "terminations": ["half a plane of O, with Sr2Ti2O2 at 1.38 Å beneath it as cut", "half a plane of O, with BaSrTi2O2 at 1.40 Å beneath it as cut"]}, "method": {"name": "r²SCAN on a slab, with HSE06 for the band edges that are marked so", "program": "dft", "known_error": "In our tests on ten faces, ionisation energies were on average 0.4 eV off in HSE06 and 0.8 in r²SCAN, and up to 1.1 and 1.7 too low (MgO), and seven faces' affinities 0.3 and 0.4 eV off on average, and up to 0.9 and 1.2; the surface energy is untested."}, "notes": ["Those differ slightly, which adds to the error of any difference between the runs, and can by itself fail a check.", "The cut leaves half of one plane on each side, and a face that ends in a whole plane can have very different values.", "The slab's two sides differ, so its energy and stress are their means, and any pair of numbers is in the order of the terminations.", "The slab is bare and stoichiometric. A learned potential (PET-OMat) chose its cut and starting positions, from which r²SCAN relaxed it, with its middle held. A reconstruction may have been missed.", "The remaining notes are on the crystal's structure and ground state.", "The gap in r²SCAN is typically 20 to 30% too narrow, by our tests."], "structure": {"cell": {"a": 7.844, "c": 7.927}, "sites": [["Ba", "2a", 0, 0, 0.0004], ["Sr", "2a", 0, 0, 0.4955], ["Sr", "4b", 0, 0.5, 0.4962], ["Ti", "8c", 0.2497, 0.2497, 0.744], ["O", "8c", 0.2472, 0.2472, 0.5089], ["O", "8d", 0.2512, 0, 0.2589], ["O", "8d", 0.2527, 0, 0.7565]], "relaxed_in": "r²SCAN", "starting_structure": "an ordered model of a disordered alloy, made by putting other elements into a structure from the Materials Project or the Crystallography Open Database and relaxing it with the learned potential PET-OMat", "slab": {"atoms": 60, "thickness_A": 16.6, "surface_cell": {"a": 6.82, "b": 6.82, "gamma": 108.9}}}, "values": {"mean_surface_energy_J_per_m2": 1.28, "ionisation_energy_eV": [6.39, 6.13], "electron_affinity_eV": [4.12, 3.86], "ionisation_energy_hse06_eV": [7.09, 6.84], "electron_affinity_hse06_eV": [3.75, 3.49], "mean_tensile_surface_stress_averaged_over_directions_N_per_m": 0.6, "outer_atoms_move_out_from_slab_middle_A": [{"O": -0.32}, {"O": -0.3}]}, "ground_state": {"method": "r²SCAN", "program": "dft", "energy_above_hull_meV_per_atom": 5, "magnetic_order": "none"}, "notes_on_the_results": {"notes": ["The cut breaks 20.5 Sr–O (2.71 to 2.87 Å), 9.1 Ti–O (1.96 to 1.97 Å) and 6.8 Ba–O (2.77 to 2.84 Å) bonds per nm², for the two new faces together."]}, "run_times": {"this_property": ["The learned potential PET-OMat, first guess at the structure, which DFT may not use (20 atoms): 9 s on 4 vCPUs (Intel Xeon).", "The learned potential PET-OMat, screening and relaxations of candidate slabs, 5 runs (at most 128 atoms): from 66 s (1 face) to 5.2 min (13 faces) on 16 vCPUs, summing to 11 min.", "r²SCAN single point, 16 runs: from 22 s (60 atoms, 9 k-points, cell with vacuum) to 2.6 min (60 atoms, 64 k-points, cell with vacuum) on 16 vCPUs (AMD EPYC), summing to 14 min.", "r²SCAN single point, 7 runs: from 12 s (20 atoms, 45 k-points) to 46 s (60 atoms, 4 k-points, cell with vacuum) on 4 vCPUs (AMD EPYC), summing to 3.1 min.", "r²SCAN relaxation in a fixed cell, 6 runs (9 k-points, cell with vacuum): from 40 s (60 atoms, 7 steps) to 1.8 min (100 atoms, 8 steps) on 16 vCPUs (AMD EPYC), summing to 6.5 min.", "r²SCAN single point with band energies, 3 runs (9 k-points, cell with vacuum): from 62 s (60 atoms, bands at 20 k-points) to 2.3 min (100 atoms, bands at 16 k-points) on 16 vCPUs (AMD EPYC), summing to 5.1 min.", "r²SCAN single point with band energies, 2 runs (20 atoms, bands at 1 k-point): 12 s (3×3×3 k-mesh) and 13 s (32 k-points) on 4 vCPUs (AMD EPYC).", "HSE06 single point (20 atoms, 32 k-points): 15 s on 16 vCPUs (AMD EPYC).", "HSE06 single point, 3 runs (4 k-points, cell with vacuum): from 7.0 min (40 atoms) to 16 min (60 atoms) on 16 vCPUs (AMD EPYC), summing to 36 min.", "r²SCAN single point, 2 runs (100 atoms, cell with vacuum): 2.5 min (9 k-points) and 5.3 min (49 k-points) on 16 vCPUs (AMD EPYC).", "Together these used 22 vCPU-hours.", "These runs were for 7 cuts of its faces together."]}}